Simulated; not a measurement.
{"material": "amorphous Ga₀.₈Nb₀.₂O₁.₇ on GaN", "family": "amorphous insulators on GaN and silicon carbide", "design": {"channel": "GaN", "host": "Ga", "guest": "Nb", "share": 0.2, "nitrogen": 0}, "what": "band alignment of amorphous Ga₀.₈Nb₀.₂O₁.₇ on GaN(0001)", "method": "The line-up is the mean of 10 stacks in r²SCAN, and the insulator's edges are the median of 6 vibrating cells in dielectric-dependent PBE0. All were quenched with the learned potential PET-MAD. The channel's edges are HSE06's, with spin–orbit coupling. The code is our DFT code, but for the channel's lattice and spin–orbit shift and the permittivity, which are VASP's. The interfaces are abrupt, with no interlayer. A stack has a gap if r²SCAN gives it over 0.3 eV at its one k-point. The others are averaged in, and the barriers are unsound if they are the majority. The optical permittivity is from r²SCAN in VASP.", "check_against_measurements": {"summary": "Barriers for holes were compared with 18 photoemission values from three groups, mostly of simple oxides on GaN. A change of insulator within one group's values was 0.63 eV off, against 1.03 eV for predicting no change, but among the metal oxides alone it was hardly better than predicting no change. Barriers for electrons failed the same check (1.6 eV off, no better than no change), and oxynitrides, the interface's own dipole and the other properties are unchecked.", "properties": {"barrier for holes": {"bar": "missed, with an error in a change of 0.63 eV, where 0.5 was allowed and predicting no change gives 1.03", "least_change_taken_as_resolved": "0.65 eV"}}, "failed": {"barrier for electrons": "an error in a change of 1.63 eV, against a bar of 0.50 and 1.60 for predicting no change"}}, "known_limit": "Against 12 measured cases on GaN and SiC, ten of this method's conduction edges were within about 0.8 eV, as often high as low. MgO's was about 3 eV too low, and that of an oxide of Al and Ti 1.5 eV too high. So a change in the barrier for electrons between insulators was no better than predicting none.", "caveats": ["By our own rule, a cell is partly crystallised if its cations' strongest Bragg peak is over half a perfect crystal's. Glassy ones have 0.15 to 0.4 of it, and some lie between.", "The hybrid's gaps of these glasses can miss those of real films by about 2 eV either way. Silica's is 9.9 eV against a measured 8.9 (Afanas'ev and Stesmans, 2000), and MgO's barriers on GaN are 2.3 eV for holes and 0.1 for electrons, against a measured 1.2 and 2.8 (Supardan and colleagues, 2019)."], "against_photoemission": "This very pair wasn't compared. In the check's Ga₂O₃ on GaN, the insulator's conduction edge over the channel's valence edge is 0.38 eV below one group's measured value, and the barrier for holes is within 0.1 eV of one group's measured value. This design may miss by another amount.", "percent_of_stacks_with_a_gap": 100.0, "channel_gap_ev": 3.154, "values": {"electron_barrier_ev": 1.026, "hole_barrier_ev": 1.226, "insulator_gap_ev": 5.407, "density_g_cm3": 4.458, "optical_permittivity": 3.368}, "standard_errors_of_sampling": {"electron_barrier_ev": 0.093, "hole_barrier_ev": 0.115, "insulator_gap_ev": 0.15, "density_g_cm3": 0.106, "optical_permittivity": 0.09}, "partly_crystallised_but_counted_with_the_rest": {"stacks": "0 of 10", "cells_of_the_glass": "0 of 6"}, "definitions": "The barrier for holes is the channel's valence edge less the insulator's, and that for electrons is the insulator's conduction edge less the channel's. By our own rule, the glass's valence edge passes over one filled level for every 20 anions, which in oxides usually puts it 0.2 to 0.7 eV under the highest, and with nitrogen can put it further. Its conduction edge passes over up to as many empty levels that are spread over fewer than ten atoms.", "run_times": ["r²SCAN and HSE06 on the channel's crystal in our DFT code (4 atoms): 11 s on 16 vCPUs (Intel Xeon).", "melt, quench and vibrations of the glass with PET-MAD, 6 runs (119 atoms): 2,538 to 2,994 s each on 4 vCPUs (AMD EPYC).", "r²SCAN relaxation of the glass in our DFT code, 6 runs (119 atoms): 226 to 784 s each on 16 vCPUs (AMD EPYC).", "levels of the glass in our DFT code, once with HSE06 and twice with dielectric-dependent PBE0, 6 runs (119 atoms): 378 to 863 s each on 16 vCPUs (AMD EPYC, Intel Xeon).", "melt and quench of the insulator on the channel with PET-MAD, 10 runs (301 atoms): 961 to 3,075 s each on 16 vCPUs (AMD EPYC, Intel Xeon).", "r²SCAN relaxation of the stack in our DFT code, 10 runs (391 atoms): 433 to 1,343 s each on 16 vCPUs (AMD EPYC, Intel Xeon)."]}